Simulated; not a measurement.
{"formula": "Ru2Sn3", "space_group": "P-4c2", "property": "Bader charges", "method": {"name": "r²SCAN, with Bader's analysis of the density", "program": "our DFT code", "known_error": "In our tests on over 100 crystals, our DFT code's and VASP's mean charges of an element differed by 0.01 e in the median, and by about 0.3 e at most, in perchlorates, where our DFT code's match a calculation with all the electrons."}, "notes": ["Sites are numbered by element in the order of the structure's list, and are given only where an element's atoms differ by 0.05 e or more.", "A Bader charge is not an oxidation state: in a salt it's usually smaller, and in an alloy it also counts how the atoms share the space.", "Our own script averages the atoms' charges, and gives any maximum of the density on a bond between two like atoms of a non-metal or metalloid to those atoms.", "Electrons between the atoms, as in an electride, count as an atom's unless the density has a maximum there.", "The values leave out spin–orbit coupling."], "caution": "The crystal's structure or ground state is in some doubt; see the notes after the results.", "structure": {"cell": {"a": 6.196, "c": 9.973}, "sites": [["Ru", "2a", 0, 0, 0.25], ["Ru", "2d", 0.5, 0.5, 0], ["Ru", "4i", 0, 0.5, 0.1238], ["Sn", "4e", 0.3205, 0.3205, 0.25], ["Sn", "8j", 0.1582, 0.2782, 0.9159]], "relaxed_in": "r²SCAN", "starting_structure": "a measured one from the Crystallography Open Database"}, "values": {"mean_charges_e": {"Ru": -0.64, "Sn": 0.42}, "charges_of_unlike_sites_e": {"Sn1": 0.36, "Sn2": 0.46}, "mean_basin_volumes_Å3": {"Ru": 19.0, "Sn": 19.2}}, "ground_state": {"method": "r²SCAN", "program": "our DFT code", "energy_above_hull_meV_per_atom": 0, "magnetic_order": "none"}, "notes_on_the_results": {"notes": ["The remaining notes are on the crystal's structure and ground state.", "The ground state's bands, in r²SCAN, touch or overlap only slightly, and that functional can close a real gap.", "Spin–orbit coupling takes the ground state's density of states at the Fermi level from 0.04 to 0.00 per eV per atom."]}, "run_times": {"this_property": ["Our DFT code, r²SCAN single point with Bader charges (20 atoms, 256 k-points): 22 s on 16 vCPUs (AMD EPYC)."]}}